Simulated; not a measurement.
{"formula": "Na8SnSb4", "space_group": "Fd-3m", "property": "Mössbauer parameters", "of": {"nucleus": "121Sb"}, "method": {"name": "r²SCAN+rVV10", "program": "dft", "known_error": "In our tests its isomer shifts missed 16 measured ones by 0.5 mm/s on average, and its quadrupole couplings missed 83 measured ones of various elements, three of them Sb's, by 10% in the median."}, "notes": ["The parameters are for atoms at rest. Velocities are for the γ ray of 37.13 keV. The coupling is eQVzz, for the ground level's tabulated quadrupole moment Q of −543 mb (Stone, IAEA, INDC(NDS)-0833, 2021).", "The isomer shift is against InSb, from the density at the nucleus by a straight line that is fitted to the measured shifts of 16 sites. In our tests that line put InSb itself at +0.47 mm/s, and not at zero. How well it ranks similar crystals hasn't been tested.", "Spin–orbit coupling is left out, which can move the gradients at and beside Sn and Sb. In our tests it moved some heavy elements' by next to nothing, and Bi's in Bi₂Se₃ by over half.", "The remaining notes are on the crystal's structure and ground state.", "With spin–orbit coupling a gap in r²SCAN+rVV10 is usually too narrow, so it needn't be nearer the real one than the gap without."], "caution": "The crystal's structure or ground state is in some doubt; see the notes after the results.", "structure": {"origin_choice": 2, "cell": {"a": 14.717}, "sites": [["Na", "16c", 0, 0, 0], ["Na", "48f", 0.3963, 0.125, 0.125], ["Sn", "8a", 0.125, 0.125, 0.125], ["Sb", "32e", 0.2366, 0.2366, 0.2366]], "relaxed_in": "r²SCAN+rVV10", "starting_structure": "a measured one from the Crystallography Open Database"}, "values": {"sites": {"Sb": {"isomer_shift_mm_per_s": 0.66, "quadrupole_coupling_mm_per_s": -14.46, "Vzz_1e21_V_per_m2": 33.0, "asymmetry": 0, "Vzz_axis": "along ⟨111⟩ (towards a neighbouring Sn)"}}}, "ground_state": {"method": "r²SCAN+rVV10", "program": "dft", "energy_above_hull_meV_per_atom": 0, "magnetic_order": "none"}, "notes_on_the_results": {"notes": ["By Löwdin's projections, Sb's valence shell holds 1.71 s and 4.41 p electrons, of which the p orbital along the axis of Vzz holds 1.12 electrons, and the two across it 1.65 each on average. These counts move charge from anions to cations, so they compare only between sites with like neighbours, and to about 0.03 electron. In our tests such counts followed large changes of a gradient, but not always those of about 10%. In a few test crystals an s electron was worth about −19 mm/s of shift, and a p electron +1.", "The remaining notes are on the crystal's structure and ground state.", "The ground state's band edges weren't searched for again with spin–orbit coupling, so its gap with that may be too wide.", "In r²SCAN+rVV10, a gap as narrow as this crystal's is often half the real one, or less."]}, "run_times": {"this_property": ["r²SCAN+rVV10 single point with electric field gradients (26 atoms, 4×4×4 k-mesh): 12 s on 16 vCPUs (AMD EPYC).", "r²SCAN+rVV10 single point (26 atoms, 4×4×4 k-mesh): 18 s on 16 vCPUs (AMD EPYC).", "Together these used 8.0 vCPU-minutes."]}}